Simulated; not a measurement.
{"formula": "NbRuRhAu", "space_group": "Pmmm", "property": "magnetic moments under pressure", "method": {"name": "r²SCAN, from cells of slightly less and more volume with the shape and atoms relaxed, at 0 K", "program": "dft", "known_error": "In our tests of r²SCAN on three strongly magnetic metals, the net moment's fall with pressure was within 12% of the measured one in two of them, but three times too small in YFe₂, and in 29 crystals whose d ln m/d ln V was 1 or more, another meta-GGA found no magnetic order in half, and typically differed by a factor of two in the rest."}, "notes": ["The values leave out spin–orbit coupling."], "caution": "The crystal's structure or ground state is in some doubt; see the notes after the results.", "structure": {"cell": {"a": 3.74, "b": 3.992, "c": 4.083}, "sites": [["Nb", "1a", 0, 0, 0], ["Ru", "1f", 0.5, 0.5, 0], ["Rh", "1d", 0.5, 0, 0.5], ["Au", "1g", 0, 0.5, 0.5]], "relaxed_in": "r²SCAN", "starting_structure": "a calculated one from the Alexandria database"}, "values": {"log_moment_slope_with_log_volume": null, "hydrostatic_bulk_modulus_GPa": 245}, "ground_state": {"method": "r²SCAN", "program": "dft", "energy_above_hull_meV_per_atom": 67, "magnetic_order": "ferromagnetic"}, "notes_on_the_results": {"notes": ["With 2% less and more volume (steps of 0.02 in ln V), and the shape and atoms relaxed, in the same magnetic order, the pressure changes by +5.16 and −4.65 GPa, which is a bulk modulus of 245 GPa. Each 1% of volume changes a by 0.33%, b by 0.29% and c by 0.38%.", "The moments are lost when squeezed, so no slope is given. From the squeezed cell to the stretched one, the integral of the spin density's size is 0.000, 0.142 and 0.211 μB per atom.", "The remaining notes are on the crystal's structure and ground state.", "DFT often gives a metal weak moments that the real one lacks, so this one's may not be real.", "Spin–orbit coupling takes the ground state's largest spin moment from 0.23 to 0.16 μB."]}, "run_times": {"this_property": ["r²SCAN relaxation in a fixed cell, 7 runs (4 atoms, 3,432 k-points, spin-polarised, 1 step): 13 to 51 s each on 16 vCPUs, summing to 3.6 min."]}}